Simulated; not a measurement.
{"formula": "Si3P4", "space_group": "P-43m", "property": "surface energy and band edges", "of": {"face": "(1 0 0)", "termination": "half a plane of Si, with 2 P at 1.16 Å beneath it as cut"}, "method": {"name": "r²SCAN on a slab, with HSE06 for the band edges that are marked so", "program": "dft", "known_error": "In our tests on ten faces, ionisation energies were on average 0.4 eV off in HSE06 and 0.8 in r²SCAN, and up to 1.1 and 1.7 too low (MgO), and seven faces' affinities 0.3 and 0.4 eV off on average, and up to 0.9 and 1.2; the surface energy is untested."}, "notes": ["The cut leaves half of one plane on each side, and a face that ends in a whole plane can have very different values.", "The cut breaks 7.7 Si–P (2.27 Å) bonds per nm², for the two new faces together.", "The slab is bare and stoichiometric. A learned potential (PET-OMat) chose its cut and starting positions, from which r²SCAN relaxed it, with its middle held. A reconstruction may have been missed."], "values": {"surface_energy_J_per_m2": 0.77, "ionisation_energy_eV": 5.31, "electron_affinity_eV": 4.7, "ionisation_energy_hse06_eV": 5.53, "electron_affinity_hse06_eV": 4.52, "gap_at_face_eV": 0.61, "tensile_surface_stress_averaged_over_directions_N_per_m": 0.8, "outer_atoms_move_out_from_slab_middle_A": {"Si": -0.21}}, "structure": {"cell": {"a": 5.083}, "sites": [["Si", "3c", 0, 0.5, 0.5], ["P", "4e", 0.2274, 0.2274, 0.2274]], "relaxed_in": "r²SCAN", "starting_structure": "a calculated one from the Alexandria database", "slab": {"atoms": 56, "thickness_A": 20.3, "surface_cell": {"a": 7.19, "b": 7.19, "gamma": 90.0}}}, "ground_state": {"method": "r²SCAN", "program": "dft", "energy_above_hull_meV_per_atom": 31, "magnetic_order": "none"}, "notes_on_the_results": {"notes": ["Relaxing forms new P–P bonds of 2.27 Å.", "Another cut of this face gives 0.83 J/m², as the mean of its two sides.", "The remaining notes are on the crystal's structure and ground state.", "At its size, the gap in r²SCAN is typically 20 to 40% too narrow, by our tests, and can be under half the real one."]}, "run_times": {"this_property": ["The learned potential PET-OMat, first guess at the structure, which DFT may not use (7 atoms): 14 s on 4 vCPUs (AMD EPYC).", "The learned potential PET-OMat, screening and relaxations of candidate slabs, 3 runs (at most 128 atoms): from 51 s (1 face) to 7.3 min (9 faces) on 16 vCPUs (Intel Xeon), summing to 9.3 min.", "r²SCAN single point, 17 runs: from 9 s (28 atoms, 36 k-points, cell with vacuum) to 2.4 min (84 atoms, 40 k-points, cell with vacuum) on 16 vCPUs (AMD EPYC), summing to 11 min.", "r²SCAN single point, 8 runs: from 6 s (7 atoms, 192 k-points) to 29 s (7 atoms, 1,672 k-points) on 4 vCPUs (AMD EPYC), summing to 2.1 min.", "r²SCAN single point, 6 runs: from 5 s (14 atoms, 112 k-points) to 48 s (7 atoms, 1,472 k-points) on 4 vCPUs, summing to 2.3 min.", "r²SCAN single point, 2 runs (cell with vacuum): 34 s (56 atoms, 16 k-points) and 81 s (28 atoms, 64 k-points) on 16 vCPUs.", "r²SCAN relaxation in a fixed cell, 4 runs (cell with vacuum): from 22 s (21 atoms, 25 k-points, 6 steps) to 2.2 min (56 atoms, 9 k-points, 9 steps) on 4 vCPUs, summing to 5.9 min.", "r²SCAN relaxation in a fixed cell (28 atoms, 36 k-points, cell with vacuum, 6 steps): 31 s on 16 vCPUs (AMD EPYC).", "r²SCAN relaxation in a fixed cell, 7 runs (cell with vacuum): from 16 s (28 atoms, 25 k-points, 6 steps) to 89 s (42 atoms, 36 k-points, 8 steps) on 16 vCPUs (AMD EPYC), summing to 5.1 min.", "r²SCAN single point with band energies, 3 runs (cell with vacuum): from 18 s (28 atoms, 36 k-points, bands at 24 k-points) to 99 s (84 atoms, 16 k-points, bands at 20 k-points) on 16 vCPUs (AMD EPYC), summing to 2.7 min.", "r²SCAN single point with band energies, 2 runs (7 atoms, bands at 1 k-point): 5 s (108 k-points) and 5 s (128 k-points) on 4 vCPUs (AMD EPYC).", "HSE06 single point with band energies (7 atoms, 108 k-points, bands at 2 k-points): 7 s on 16 vCPUs (AMD EPYC).", "HSE06 single point, 5 runs (cell with vacuum): from 26 s (21 atoms, 16 k-points) to 72 s (42 atoms, 9 k-points) on 16 vCPUs (AMD EPYC), summing to 4.4 min.", "Together these used 10 vCPU-hours.", "These runs were for 6 cuts of its faces together."]}}